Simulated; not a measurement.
{"formula": "Ca2YZn2", "space_group": "P4/mbm", "property": "electric field gradients and quadrupole couplings", "method": {"name": "r²SCAN", "program": "dft", "known_error": "In our tests on 74 crystals, 83 quadrupole couplings of various elements lay typically 10% from the measured ones, and within 25% four times in five, though small ones can be far off."}, "notes": ["The gradients are for atoms at rest. Vzz is the tensor's principal value of largest size. A coupling is the size of eQVzz/h, for the isotope's tabulated quadrupole moment Q (Stone, IAEA, INDC(NDS)-0833, 2021)."], "caution": "Some of these results are doubtful; see the notes after them.", "structure": {"cell": {"a": 7.452, "c": 4.924}, "sites": [["Ca", "4g", 0.1734, 0.6734, 0], ["Y", "2b", 0, 0, 0.5], ["Zn", "4h", 0.383, 0.883, 0.5]], "relaxed_in": "r²SCAN", "starting_structure": "a calculated one from the Alexandria database"}, "values": {"sites": {"Ca": {"Vzz_1e21_V_per_m2": -1.1, "asymmetry": 0.42, "isotope": "43Ca", "quadrupole_coupling_size_MHz": 1.08, "highest_NQR_line_MHz": 0.228}, "Y": {"Vzz_1e21_V_per_m2": 2.99, "asymmetry": 0.0}, "Zn": {"Vzz_1e21_V_per_m2": -3.78, "asymmetry": 0.29, "Vzz_axis": "along c", "isotope": "67Zn", "quadrupole_coupling_size_MHz": 11.1, "highest_NQR_line_MHz": 3.29}}}, "ground_state": {"method": "r²SCAN", "program": "dft", "energy_above_hull_meV_per_atom": 99, "magnetic_order": "none"}, "notes_on_the_results": {"notes": ["At Ca and Y, a coarser mesh of k-points may change the gradient by up to a quarter, or by 0.04 × 10²¹ V/m² where it is small."]}, "run_times": {"this_property": ["r²SCAN single point with electric field gradients (10 atoms, 1,408 k-points): 14 s on 16 vCPUs (AMD EPYC).", "r²SCAN single point with electric field gradients (10 atoms, 648 k-points): 34 s on 4 vCPUs (Intel Xeon).", "Together these used 6.0 vCPU-minutes."]}}